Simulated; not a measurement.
{"formula": "K4CuAgAs2", "space_group": "C2/m", "property": "band gap", "method": {"name": "HSE06, without phonons or spin–orbit coupling, but for the values that name the coupling", "program": "dft", "known_error": "In our tests on 80 compounds of Cu or Ag, HSE06 missed the measured gap by 0.35 eV on average, and was usually too narrow."}, "notes": ["Coordinates of k are in the reciprocal axes of the conventional cell."], "values": {"band_gap_eV": 1.86, "gap_type": "indirect", "valence_top_at": "zone-boundary point k = (0, 1, 0)", "conduction_bottom_at": "Γ", "least_direct_gap_eV": 2.01, "least_direct_gap_at": "Γ", "band_gap_with_spin_orbit_eV": 1.85}, "structure": {"cell": {"a": 7.716, "b": 9.914, "c": 5.857, "beta": 92.03}, "sites": [["K", "8j", 0.1427, 0.3296, 0.2505], ["Cu", "2a", 0, 0, 0], ["Ag", "2c", 0, 0, 0.5], ["As", "4i", 0.2505, 0, 0.2337]], "relaxed_in": "r²SCAN+rVV10", "starting_structure": "a calculated one from the Open Quantum Materials Database"}, "ground_state": {"method": "r²SCAN+rVV10", "program": "dft", "energy_above_hull_meV_per_atom": 1, "band_gap_eV": 1.4, "magnetic_order": "none"}, "notes_on_the_results": {"notes": ["The gap with spin–orbit coupling is HSE06's, less the 0.01 eV that the coupling takes from the gap in r²SCAN on this structure."]}, "run_times": {"this_property": ["HSE06 single point with band energies (8 atoms, 75 k-points, bands at 4 k-points): 17 s on 16 vCPUs (AMD EPYC).", "r²SCAN single point, 2 runs (8 atoms): 6 s (48 k-points) and 10 s (180 k-points) on 4 vCPUs (AMD EPYC).", "r²SCAN single point with band energies, 2 runs (8 atoms, 48 k-points): 6 s (bands at 10 k-points) and 12 s (bands at 100 k-points) on 4 vCPUs (AMD EPYC).", "r²SCAN+SOC single point with band energies (8 atoms, 48 k-points, with a search for the band edges over many further k-points): 9 s on 16 vCPUs (AMD EPYC).", "Together these used 9.2 vCPU-minutes.", "Of these, the runs added for a study of the band edges with spin–orbit coupling (methods run: r²SCAN, r²SCAN+SOC) used 4.7 vCPU-minutes.", "A calculation may also rest on runs that weren't added for it."]}}